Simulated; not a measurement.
{"formula": "Al4C3", "space_group": "R-3m", "property": "vacancy", "of": {"defect": "C vacancy", "site": ["C", "6c", 0, 0, 0.2168], "charge": 0}, "method": {"name": "r²SCAN supercell, relaxed in a fixed cell", "program": "dft", "known_error": "In 25 pure metals the vacancy's energy was 0.3 eV from the measured one on average and up to 1.1 eV off, and five vacancies other than O's in compounds with a gap were 0.2 to 1.1 eV too low; no alloy or metallic compound was checked, and of magnetic compounds only two oxides, whose O vacancies were 0.3 and 0.9 eV too high."}, "notes": ["It is in a supercell of 84 atoms that repeats every 10.0 Å.", "In the compound the chemical potential of C is at most its element's, and wherever it is lower, the vacancy costs less by as much.", "Only the neutral defect was calculated, though in a crystal with a gap a charged one may cost less.", "An element's sites are numbered in the order in which the structure lists them.", "The remaining notes are on the crystal's structure and ground state.", "The gap in r²SCAN is typically 20 to 30% too narrow, by our tests."], "values": {"formation_energy_with_its_atom_put_in_its_element_eV": 3.3, "element_as": "graphite (space group P6_3/mmc)", "change_of_net_moment_muB": 0.0}, "structure": {"cell": {"a": 3.337, "c": 24.948}, "sites": [["Al", "6c", 0, 0, 0.1301], ["Al", "6c", 0, 0, 0.2935], ["C", "3a", 0, 0, 0], ["C", "6c", 0, 0, 0.2168]], "relaxed_in": "r²SCAN", "starting_structure": "a measured one from the Crystallography Open Database"}, "ground_state": {"method": "r²SCAN", "program": "dft", "energy_above_hull_meV_per_atom": 0, "magnetic_order": "none"}, "notes_on_the_results": {"notes": ["Of the sites that DFT relaxed, the cheapest is C2. With no atom moved, it would take 3.81 eV in a run without spin, and perhaps less with spin.", "Relaxing moves the nearest atoms: 5 Al by between 0.16 Å inwards and 0.23 Å outwards.", "The crystal's gap in r²SCAN is 1.70 eV, and the vacancy leaves 2.0 electrons in it, about 1.2 eV above the valence band.", "A learned potential (PET-OMat) gave DFT its first guesses, and found no other low minimum by pushing the atoms around this vacancy. Also relaxed: C1, 0.02 eV higher (its largest move is Al's 0.09 Å and its highest filled level lies about 0.9 eV above the valence band)."]}, "run_times": {"this_property": ["The learned potential PET-OMat, relaxations of a supercell with a vacancy (83 atoms, 2 defect positions): 34 s on 16 vCPUs (Intel Xeon).", "r²SCAN relaxation in a fixed cell, 4 runs (9 k-points): from 2.2 min (83 atoms, 8 steps) to 2.9 min (83 atoms, 7 steps) on 16 vCPUs, summing to 10 min.", "r²SCAN single point, 8 runs (83 atoms): from 21 s to 3.1 min (both of those: 9 k-points, spin-polarised) on 16 vCPUs, summing to 8.7 min.", "r²SCAN single point, 2 runs (7 atoms): 4 s (108 k-points) and 6 s (192 k-points) on 4 vCPUs (Intel Xeon).", "Together these used 5.3 vCPU-hours.", "Its runs, timed or not, include those on the perfect crystal, but not any shared ones behind its element's energy."]}}